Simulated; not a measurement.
{"material": "amorphous Ge₅S₈₁Te₁₄", "family": "infrared chalcogenide glasses", "design": {"base": "S", "second": "Te", "second_percent": 14, "third": "Ge", "third_percent": 5, "fourth": null, "fourth_percent": 0}, "nominal_atomic_percent": {"Ge": 5.0, "S": 81.0, "Te": 14.0}, "method": "One cell of this glass, which learned potentials quenched from the melt and DFT then relaxed. One cell's values scatter about the glass's. The melts were cooled under a load, which was chosen to bring six trial glasses near their measured densities. So fast a quench leaves more disorder than a real glass has, and the composition may really crystallise or unmix. VASP then calculated the cells in r²SCAN+rVV10 at one k-point, without spin. A learned potential proposes how the ions follow a strain or a field, and directions in which it slides are pinned. That can leave one cell's modulus a fifth too high. The moduli are Voigt's averages, an upper bound. Neighbours are counted within 0.4 Å of the sum of their covalent radii but not across four-membered rings, and their means are over the atoms. The mean bond length averages each kind of bond's median. The formation energy is from the elements' crystals and molecules, with no correction. The electrons' responses are plain r²SCAN's. The spectrum is of independent electrons on a finer mesh, with the empty bands raised by HSE06's shift. Tauc's line is fitted where α is 100,000 to 400,000 per cm. The index is at 1550 nm, from that spectrum alone. The index leaves out the defects' absorption, below the Tauc gap or under 0.25 eV in r²SCAN. A nearly gapless cell's index can be a fifth from the others'.", "check_against_measurements": {"summary": "Against measurements on chalcogenide films and glasses, this method's mean error, and its root-mean-square error in a change, were: density 3% low and 4% (32 cases, and 1 with no value); Young's modulus 14% low and 20% (32 cases); index 7% high and 11% (18 cases); dielectric constant κ 4% high and 24% (8 cases, and 2 with no value); Tauc gap 22% low and 29% (27 cases). Over amorphous materials of all sorts, they were 1% high and 2% for 50 bond lengths, and 1% high and 13% for 53 coordination numbers. Between like materials the Tauc gap did no better than predicting no change. There were too few cases to judge dielectric constant κ. No formation energy or thermal conductivity was compared.", "properties": {"density": {"bar": "met", "least_change_taken_as_resolved": "10%"}, "Young's modulus": {"bar": "missed, with an error in a change of 20%, against a bar of 13% and 44% for predicting no change", "least_change_taken_as_resolved": "22%"}, "refractive index": {"bar": "missed, with an error in a change of 11%, against a bar of 3.5% and 22% for predicting no change", "least_change_taken_as_resolved": "13%"}, "mean bond length": {"bar": "missed, with an error in a change of 2.7% among films, against a bar of 2% and 22% for predicting no change", "least_change_taken_as_resolved": "4%"}, "mean coordination number": {"bar": "missed, with an error in a change of 13% (15% among films), against a bar of 10% and 69% for predicting no change", "least_change_taken_as_resolved": "17%"}}, "failed": {"Tauc gap, between like materials": "an error in a change of 29%, against a bar of 9% and 24% for predicting no change"}}, "atoms_in_the_cell": {"Ge": 5, "S": 81, "Te": 14}, "density_g_per_cm3": 2.83, "youngs_modulus_gpa": 9.852, "mean_coordination": 2.14, "mean_bond_length_angstrom": 2.24, "formation_energy_ev_per_atom": 0.06, "refractive_index": 2.618, "tauc_gap_ev": 1.08, "bulk_modulus_gpa": 10.21, "shear_modulus_gpa": 3.678, "hse06_gap_between_levels_at_gamma_ev": 1.146, "failures": ["It gave no response to a field. Its Born charges missed their sum rule by over 0.1 e an atom, as a stalled run's can, and it is left out."], "structure_from_the_learned_potential": {"cubic_cell_side_angstrom": 13.991, "positions_angstrom": {"Ge": [[6.225, 12.778, 6.74], [10.446, 10.668, 10.776], [9.278, 4.955, 6.043], [7.153, 13.392, 3.623], [9.91, 7.943, 11.621]], "S": [[6.776, 8.172, 10.22], [3.106, 2.58, 7.116], [5.98, 10.605, 13.392], [10.556, 3.468, 7.074], [12.373, 1.65, 13.231], [9.143, 13.87, 2.691], [6.275, 2.565, 9.783], [10.621, 8.732, 9.683], [12.701, 6.84, 5.089], [1.949, 7.382, 1.409], [13.751, 11.53, 2.909], [10.526, 0.252, 8.394], [2.004, 2.58, 5.351], [5.592, 6.858, 0.89], [0.293, 0.557, 10.924], [7.571, 11.876, 5.224], [13.178, 1.882, 9.802], [9.961, 9.86, 12.795], [13.327, 11.345, 12.25], [3.559, 3.641, 13.896], [2.573, 9.872, 4.07], [3.889, 8.35, 4.123], [1.93, 9.484, 9.507], [10.237, 9.196, 4.958], [11.347, 12.204, 5.139], [7.539, 3.442, 12.634], [8.169, 3.169, 9.033], [5.038, 6.411, 12.99], [9.348, 13.736, 13.389], [11.811, 2.886, 0.79], [5.128, 11.228, 7.883], [3.075, 6.429, 9.015], [7.235, 9.655, 2.365], [6.771, 1.755, 13.52], [3.485, 8.21, 9.883], [6.342, 1.163, 4.767], [9.868, 6.789, 7.186], [1.746, 3.383, 8.435], [0.766, 7.965, 13.755], [4.789, 0.05, 5.545], [11.704, 10.255, 5.958], [3.362, 1.422, 11.21], [2.548, 3.782, 1.769], [12.322, 11.883, 10.539], [8.893, 3.267, 3.289], [13.314, 0.05, 0.251], [9.424, 7.453, 1.206], [9.841, 12.354, 8.245], [1.524, 1.808, 12.025], [2.228, 9.084, 12.932], [8.091, 7.871, 2.775], [0.795, 2.8, 1.641], [3.22, 5.424, 12.938], [13.9, 7.066, 10.141], [0.675, 6.928, 2.882], [4.153, 13.975, 12.45], [5.645, 12.844, 2.082], [11.386, 5.07, 10.924], [6.138, 3.996, 11.201], [13.431, 5.141, 10.698], [7.526, 0.104, 12.53], [12.008, 9.262, 2.234], [11.035, 6.238, 12.58], [12.809, 13.319, 5.866], [7.859, 6.998, 11.471], [6.592, 6.861, 8.523], [12.356, 12.3, 13.81], [8.96, 8.436, 6.371], [7.077, 4.325, 6.246], [0.074, 2.161, 8.018], [8.775, 11.891, 9.963], [7.034, 0.059, 8.348], [9.782, 5.02, 3.842], [11.305, 7.326, 1.955], [5.754, 7.922, 7.064], [13.12, 7.358, 8.31], [1.815, 4.462, 4.665], [13.33, 4.233, 0.976], [4.941, 10.49, 11.704], [9.145, 12.579, 1.081], [2.161, 13.691, 1.868]], "Te": [[5.841, 5.279, 4.454], [13.888, 9.069, 4.005], [2.24, 11.198, 0.425], [0.243, 5.816, 6.559], [1.987, 9.9, 7.001], [2.854, 12.016, 11.792], [3.315, 7.067, 6.584], [4.192, 0.839, 2.173], [3.863, 13.021, 8.932], [1.399, 12.653, 7.734], [0.939, 13.041, 4.245], [6.806, 3.871, 2.221], [4.952, 9.273, 1.334], [8.738, 1.615, 7.258]]}}, "structure_relaxed_by_dft": {"cubic_cell_side_angstrom": 14.07, "positions_angstrom": {"Ge": [[5.997, 13.171, 7.105], [10.364, 10.727, 10.509], [9.318, 5.073, 5.909], [7.289, 13.535, 4.04], [9.652, 8.074, 11.508]], "S": [[6.692, 8.675, 9.866], [3.829, 3.477, 7.021], [5.972, 10.527, 13.732], [10.403, 3.524, 7.054], [12.522, 1.263, 13.59], [9.26, 0.023, 3.054], [6.393, 3.526, 10.309], [10.82, 8.689, 9.707], [12.774, 6.636, 5.26], [1.654, 7.23, 1.342], [13.934, 12.129, 3.522], [10.127, 0.829, 9.218], [2.969, 3.092, 5.181], [5.699, 6.692, 0.527], [13.984, 0.98, 10.632], [7.683, 12.312, 5.89], [13.61, 1.92, 8.815], [9.572, 10.099, 12.487], [13.306, 11.195, 11.985], [3.645, 3.594, 13.682], [2.357, 9.754, 3.916], [3.621, 8.176, 3.879], [1.411, 8.999, 9.335], [10.348, 9.284, 4.995], [11.155, 12.335, 4.969], [8.595, 2.562, 12.668], [7.891, 3.868, 8.977], [4.884, 6.473, 12.768], [9.701, 13.158, 14.007], [12.371, 2.203, 1.353], [4.809, 11.481, 7.98], [3.407, 6.533, 9.061], [6.94, 9.178, 2.851], [7.353, 1.237, 13.722], [3.267, 8.394, 9.871], [6.16, 1.273, 4.781], [9.865, 6.884, 7.13], [2.256, 3.536, 8.36], [0.77, 8.111, 13.712], [4.656, 0.149, 5.63], [11.579, 10.548, 6.087], [3.069, 1.538, 11.037], [2.978, 3.67, 1.605], [12.148, 12.107, 10.542], [9.181, 3.346, 3.209], [13.888, 13.806, 13.907], [9.541, 8.688, 1.066], [10.081, 13.055, 8.358], [1.207, 2.215, 11.624], [2.379, 9.221, 13.165], [8.254, 7.718, 2.52], [1.393, 2.44, 1.689], [3.115, 5.396, 12.881], [13.791, 6.216, 10.29], [0.307, 6.829, 2.744], [3.83, 0.445, 12.608], [6.12, 12.322, 2.599], [10.779, 5.052, 11.163], [7.331, 4.013, 12.099], [12.76, 4.621, 11.15], [7.862, 13.449, 13.092], [12.347, 9.733, 2.377], [10.403, 6.356, 12.747], [11.919, 13.851, 5.91], [7.539, 7.347, 11.136], [6.696, 7.366, 8.136], [12.87, 12.013, 13.806], [8.955, 8.521, 6.288], [7.086, 4.595, 5.951], [1.266, 1.713, 7.805], [8.774, 11.836, 9.378], [6.577, 0.453, 8.768], [10.047, 5.113, 3.756], [11.48, 8.209, 1.302], [5.64, 8.178, 6.681], [13.006, 6.555, 8.471], [2.069, 4.72, 4.405], [13.755, 3.674, 1.319], [4.867, 10.755, 12.096], [9.544, 12.437, 1.824], [2.743, 13.492, 2.24]], "Te": [[6.176, 5.597, 4.0], [13.835, 8.787, 4.228], [2.402, 11.228, 1.098], [0.322, 5.448, 6.567], [1.845, 9.459, 6.921], [2.867, 12.221, 12.511], [3.312, 6.993, 6.582], [4.891, 14.043, 1.457], [3.109, 12.993, 8.784], [0.746, 12.398, 7.492], [0.422, 13.765, 4.964], [7.096, 3.838, 2.057], [4.835, 8.941, 1.393], [8.476, 1.85, 7.694]]}}, "run_times": ["melt and quench on a learned NEP in LAMMPS, and an anneal on PET-MAD-S 1.6, 6 runs (100 atoms): 781 to 1,518 s each on 4 vCPUs (AMD EPYC).", "r²SCAN+rVV10 relaxation in VASP, 6 runs (100 atoms): 491 to 2,198 s each on 16 vCPUs (AMD EPYC).", "r²SCAN response to a field in VASP, 2 runs (100 atoms): 1,800 to 2,002 s each on 16 vCPUs (AMD EPYC).", "a step, with no result: 369 s on 16 vCPUs (AMD EPYC).", "r²SCAN+rVV10 elastic constants in VASP, 4 runs (100 atoms): 1,135 to 1,874 s each on 16 vCPUs (AMD EPYC).", "HSE06 levels in VASP, 4 runs (100 atoms): 90 to 1,306 s each on 16 vCPUs (AMD EPYC, Intel Xeon).", "r²SCAN optical spectrum in VASP, 4 runs (100 atoms): 424 to 1,229 s each on 16 vCPUs (AMD EPYC).", "r²SCAN response to a field in VASP, with no result, 2 runs: 108 to 109 s each on 16 vCPUs (AMD EPYC).", "r²SCAN+rVV10 elastic constants in VASP, with no result: 268 s on 16 vCPUs (Intel Xeon)."]}